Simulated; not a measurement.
{"formula": "CaCdSn2Se4", "space_group": "P2/m", "property": "point defect", "of": {"defect": "Li on Cd's site"}, "method": {"name": "HSE06 supercell at one k-point, with the atoms held where r²SCAN+rVV10 left them after a search in PBEsol, and corrected for its size", "program": "VASP 6.6.1, with our DFT code for the band gap and the permittivities, and pydefect 0.10.1 for the correction", "known_error": "Only two deep acceptors' levels were checked, which were 0.06 and 0.13 eV deeper than measured; those tests had no host whose gap r²SCAN closes."}, "notes": ["Charges from +1 to −1 were calculated, in a supercell of 48 atoms whose images lie 11.0 Å apart. There, at one mean-value k-point, away from Γ, VASP relaxed nine defect structures with PBEsol, and then, with r²SCAN+rVV10, the best at each charge that the defect held. A relaxation stops, often at its first step in the second functional, once it is predicted to gain under 4 meV more in the first or 8 meV in the second, and that gain is counted. One that runs out of steps may have up to 50 meV left. The size correction (after Kumagai and Oba) uses a static permittivity of 91 to 124 by axis, from our DFT code's perturbation theory with r²SCAN. That functional gives this crystal next to no gap, so the permittivity is a rough one, from a coarse k-mesh that avoids the points of high symmetry, and with the response to a field in HSE06.", "A shallow level's depth isn't the hybrid's own, since the model takes its mass and permittivity from the study in r²SCAN.", "The values leave out spin–orbit coupling."], "caution": "Some of these results are doubtful; see the notes after them.", "structure": {"cell": {"a": 7.232, "b": 4.174, "c": 7.271, "beta": 109.65}, "sites": [["Ca", "1a", 0, 0, 0], ["Cd", "1e", 0.5, 0.5, 0], ["Sn", "1f", 0, 0.5, 0.5], ["Sn", "1g", 0.5, 0, 0.5], ["Se", "2m", 0.2599, 0, 0.764], ["Se", "2n", 0.2494, 0.5, 0.2411]], "relaxed_in": "r²SCAN+rVV10", "starting_structure": "a calculated one from the Alexandria database"}, "values": {"host_band_gap_eV": 0.27, "stable_charges": [0, -1], "transition_levels": [{"charges": "0/-1", "above_valence_band_eV": 0.0, "below_conduction_band_eV": 0.27, "kind": "shallow acceptor"}]}, "ground_state": {"method": "r²SCAN+rVV10", "program": "our DFT code", "energy_above_hull_meV_per_atom": 81, "magnetic_order": "none"}, "notes_on_the_results": {"notes": ["VASP then ran HSE06 on two of the defect's structures and on the perfect cell, with the atoms held. Those are the states that were stable in r²SCAN or might become so, and the hybrid hasn't tested any other charge. The valence-band top is the perfect cell's highest level, moved by r²SCAN's step from its k-point to the true top, and the gap of 0.3 eV is HSE06's by our DFT code.", "As the Fermi level rises through the gap, the defect's charge goes from 0 to −1. (0/−1) is shallow: no deeper state of its hole was found, and a hydrogen-like model with a calculated band mass of 0.33 free-electron masses binds it by under 0.01 eV. No positive state was found to be stable in the gap.", "Counting from the valence-band top, the study from r²SCAN+rVV10's energies, in the same gap, has (0/−1) shallow, under 0.01 eV from the valence-band top by a hydrogen-like model.", "At a charge of −1, it has 6 Se at 2.85 to 2.95 Å, where Cd had 6 Se at 2.88 to 2.91 Å.", "In HSE06 some of the charge is in a band at a charge of 0, so that state is left out.", "These further numbers aren't settled. A state at a charge of 0 isn't counted, since some of the charge is in a band. If it is counted, then by HSE06's own states, at 0 and −1, (0/−1) lies 0.36 eV inside the valence band. The energy of so spread a hole depends on the cell. At its one k-point, the perfect crystal's highest filled level lies 0.54 eV below the valence-band top, and the hole gains up to 0.11 eV by exchange with itself.", "With so narrow a gap in r²SCAN the bands are far from parabolic, so the band mass is rough, and so is a shallow level's depth. Only the nearest neighbours are listed, so longer bonds may be left out.", "In r²SCAN+rVV10 the crystal's bands meet or nearly do, so its step to the valence-band top is rough.", "The remaining notes are on the crystal's structure and ground state.", "The ground state's bands, in r²SCAN+rVV10, touch or overlap only slightly, and that functional can close a real gap."]}, "run_times": {"this_property": ["Our DFT code, r²SCAN single point, 2 runs (8 atoms): 12 s (48 k-points) and 30 s (200 k-points) on 4 vCPUs (Intel Xeon).", "Our DFT code, r²SCAN single point with band energies, 2 runs (8 atoms, 120 k-points): 12 s (bands at 193 k-points) and 49 s (bands at 951 k-points) on 16 vCPUs.", "Our DFT code, r²SCAN single point with band energies, 2 runs (8 atoms): 22 s (120 k-points, bands at 10 k-points) and 24 s (96 k-points, bands at 4 k-points) on 4 vCPUs (Intel Xeon).", "Our DFT code, HSE06 single point with band energies, 2 runs (8 atoms, 80 k-points): 1.9 min (bands at 2 k-points) and 3.8 min (bands at 5 k-points) on 16 vCPUs.", "Our DFT code, r²SCAN DFPT permittivity and Born charges with their ground state (8 atoms, 48 k-points): 2.9 min on 16 vCPUs (Intel Xeon).", "Our DFT code, HSE06 DFPT permittivity and Born charges with their ground state (8 atoms, 48 k-points): 14 min on 32 vCPUs (Intel Xeon).", "Our DFT code, r²SCAN DFPT Γ-point phonons with their ground state (8 atoms, 48 k-points): 8.3 min on 16 vCPUs (Intel Xeon).", "pydefect, finite-size charge corrections, 9 runs: 2 to 3 s each on 4 vCPUs (AMD EPYC), summing to 23 s.", "Its runs, timed or not, include those on the perfect crystal, and the semilocal search for the defect's structures."]}}